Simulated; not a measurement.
{"formula": "Li2FeW2O8", "space_group": "P-1", "property": "relaxed structure and formation energy", "method": {"name": "r²SCAN+U (U = 2.5 eV on Fe and 3 eV on W)", "program": "dft", "known_error": "On oxides and halides with a U in our tests, it missed measured formation enthalpies by 0.03 eV per atom and volumes by 1% on average. Its competing phases and elements may have used any of our builds. Put on one zero, their energies agreed within 0.13 meV per atom in nine of ten, but about one magnetic run in fifty ended in another state."}, "notes": ["A learned potential took the relaxation's first steps, and DFT finished it. No distortion of lower symmetry was looked for, except any that an order of spins or orbitals brings, so the crystal may be unstable against one.", "The values with spin–orbit coupling rest on a further run, with no atom moved and the spins started along c. All the others leave it out.", "The hull is built from a list of measured and predicted phases of these elements, in the same method. Most of those were relaxed by a learned potential and then loosely by DFT, which in a few left the potential's cell as it was.", "The energies of the metals with a U, and of O₂, F₂ and Cl₂, each have a shift that is fitted to measured formation enthalpies.", "A label such as O1 counts that element's sites, in the structure's order.", "The formation energy is relative to bcc Li, Fe's fitted energy, W's fitted energy and O₂'s fitted energy.", "The relaxed crystal is itself among the listed phases, one from the Materials Project.", "Its gap is called direct or indirect in the zone of the magnetic cell, which is twice as large as the crystal's primitive cell and folds its bands.", "The formation energy isn't corrected for spin–orbit coupling.", "In our tests on oxides, the gap in r²SCAN with a U missed measured ones by 0.5 eV on average, and was about as often too wide as too narrow.", "r²SCAN+U can choose the wrong magnetic order, or give one to a crystal that really has none."], "caution": "Some of these results are doubtful; see the notes after them.", "structure": {"cell": {"a": 4.928, "b": 5.664, "c": 5.922, "alpha": 69.49, "beta": 88.11, "gamma": 64.43}, "sites": [["Li", "2i", 0.4558, 0.0716, 0.2551], ["Fe", "1a", 0, 0, 0], ["W", "2i", 0.2298, 0.5344, 0.6641], ["O", "2i", 0.1761, 0.2793, 0.4556], ["O", "2i", 0.2262, 0.2413, 0.9213], ["O", "2i", 0.2666, 0.7477, 0.8058], ["O", "2i", 0.3343, 0.7217, 0.3376]], "relaxed_in": "r²SCAN+U (U = 2.5 eV on Fe and 3 eV on W)", "before_relaxation": {"source": "a calculated one from the Materials Project", "space_group": "P-1", "cell": {"a": 5.054, "b": 5.739, "c": 5.993, "alpha": 70.58, "beta": 88.56, "gamma": 64.02}, "sites": [["Li", "2i", 0.4587, 0.0861, 0.2519], ["Fe", "1a", 0, 0, 0], ["W", "2i", 0.2327, 0.5237, 0.6603], ["O", "2i", 0.1817, 0.2823, 0.4577], ["O", "2i", 0.227, 0.241, 0.9227], ["O", "2i", 0.256, 0.7494, 0.8022], ["O", "2i", 0.3324, 0.7199, 0.3355]]}}, "values": {"formation_energy_eV_per_atom": -2.226, "energy_above_hull_meV_per_atom": 0, "band_gap_eV": 2.27, "gap_is_direct": false, "least_direct_gap_eV": 2.3, "density_g_per_cm3": 6.79, "volume_Å3_per_atom": 10.64, "magnetic_order": "antiferromagnetic", "kind_of_order_is_decided_in_this_method": true, "net_moment_μB_per_formula_unit": 0.0, "band_gap_with_spin_orbit_eV": 2.22, "dimensions_of_bonding": 3, "is_polar": false, "nearest_neighbours_Å": {"W–O": 1.76, "Li–O": 1.99, "Fe–O": 2.04}, "neighbours": {"Li": "6 O at 1.99 to 2.34 Å [LiO₆ octahedron, uneven bonds, angles 71 to 107°]", "Fe": "6 O (2 at 2.04, 2 at 2.13 and 2 at 2.23 Å) [FeO₆ octahedron, angles 87 to 93°]", "W": "6 O (5 at 1.76 to 2.02 and 1 at 2.30 Å) [WO₆ octahedron, uneven bonds, angles 74 to 103°]", "O1": "2 W at 1.83 and 2.30 Å and 2 Li at 2.04 and 2.21 Å", "O2": "1 W at 1.82 Å, 2 Li at 2.00 and 2.34 Å and 1 Fe at 2.04 Å", "O3": "1 W at 1.76 Å, 1 Li at 1.99 Å and 1 Fe at 2.13 Å", "O4": "2 W at 2.01 and 2.02 Å, 1 Li at 2.20 Å and 1 Fe at 2.23 Å"}, "shortest_distances_of_other_pairs_Å": {"Li–Li": 2.72, "Li–W": 2.95, "Li–Fe": 2.98, "W–W": 3.21, "Fe–W": 3.6}, "lowest_mixture_of_other_formulas": [{"formula": "Li2WO4", "space_group": "I4_1/amd", "share_of_atoms": 0.538, "formation_energy_eV_per_atom": -2.369, "structure_is_from": "the Materials Project"}, {"formula": "FeWO4", "space_group": "P2/c", "share_of_atoms": 0.462, "formation_energy_eV_per_atom": -2.043, "structure_is_from": "the Materials Project"}], "energy_above_that_mixture_meV_per_atom": -7}, "notes_on_the_results": {"notes": ["Through its 6 O, Li shares a face with 1 W, edges with 2 Li and 2 Fe, and corners with 6 W. Through its 6 O, Fe shares edges with 4 Li, and corners with 8 W. Through its 6 O, W shares a face with 1 Li, edges with 2 W, and corners with 6 Li and 4 Fe.", "Learned potentials relaxed some other structures of this formula and put them higher, and DFT didn't calculate them. The nearest is in space group P1, and is estimated to lie about 170 meV per atom higher.", "Occupations of the d shells' natural orbitals, out of 1 for each spin, with U = 2.5 eV on Fe and 3 eV on W: Fe, majority 1.00 × 2, 0.99 × 2, 0.98 and minority 0.98, 0.12, 0.08, 0.03 × 2; W, majority 0.39 × 2, 0.36, 0.35, 0.33 and minority 0.39, 0.38, 0.36, 0.33, 0.32.", "The electrons with a U may settle in several states, and this is the lowest that a search found in this cell."]}, "run_times": {"relaxation_and_ground_state": ["r²SCAN+U single point, 18 runs: from 8 s (13 atoms, 48 k-points, light settings) to 91 s (26 atoms, 168 k-points, spin-polarised) on 4 vCPUs, summing to 7.7 min.", "r²SCAN+U single point (13 atoms, 336 k-points, spin-polarised): 26 s on 16 vCPUs (AMD EPYC).", "r²SCAN+U search for the lowest filling of the orbitals, 2 runs (spin-polarised, light settings): 45 s (26 atoms, 12 k-points) and 2.0 min (13 atoms, 3×3×3 k-mesh) on 4 vCPUs (Intel Xeon 6975P-C).", "r²SCAN+U relaxation (13 atoms, 64 k-points, spin-polarised, 9 steps): 51 s on 4 vCPUs (Intel Xeon 6975P-C).", "r²SCAN+U single point with band energies, 2 runs (26 atoms, 168 k-points, spin-polarised): 4 s (bands at 15 k-points) and 4 s (bands at 146 k-points) on one H100 GPU.", "r²SCAN+U single point with band energies (26 atoms, 168 k-points, bands at 53 k-points, spin-polarised): 34 s on 16 vCPUs (AMD EPYC).", "r²SCAN+U single point with band energies (26 atoms, 24 k-points, bands at 16 k-points, spin-polarised): 33 s on 4 vCPUs (AMD EPYC).", "r²SCAN+U+SOC single point with band energies (26 atoms, 24 k-points, bands at 16 k-points): 20 s on 16 vCPUs (AMD EPYC 9R45).", "Together these used 69 vCPU-minutes and 8 s of an H100."]}}